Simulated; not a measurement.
{"formula": "BaCu2(PO4)2", "space_group": "P-1", "property": "refractive index and optical absorption", "method": {"name": "r²SCAN by independent particles, moved to HSE06's gap, without excitons, local fields, phonons or spin–orbit coupling", "program": "dft", "known_error": "We have no test on magnets, and in our tests on 54 other crystals with direct gaps over 1.2 eV, it missed the refractive index measured below the gap by 3% on average."}, "notes": ["The onsets share the error of HSE06's gap. In our tests on nine magnetic oxides of copper, HSE06's gap was always wider than the measured one, by 1.4 eV on average.", "The remaining notes are on the crystal's structure and ground state.", "r²SCAN can choose the wrong magnetic order, or give one to a crystal that really has none."], "caution": "Some of these results are doubtful; see the notes after them.", "structure": {"cell": {"a": 4.759, "b": 4.82, "c": 8.101, "alpha": 87.34, "beta": 75.86, "gamma": 63.86}, "sites": [["Ba", "1a", 0, 0, 0], ["Cu", "2i", 0.3241, 0.8129, 0.4917], ["P", "2i", 0.1811, 0.394, 0.2743], ["O", "2i", 0.149, 0.7138, 0.3251], ["O", "2i", 0.1519, 0.6106, 0.6713], ["O", "2i", 0.3034, 0.333, 0.0824], ["O", "2i", 0.4243, 0.1315, 0.3626]], "relaxed_in": "r²SCAN", "starting_structure": "a calculated one from the Open Quantum Materials Database"}, "values": {"refractive_index_at_long_wavelengths": 1.77, "electronic_permittivity": 3.12, "refractive_index_at_589_nm": 1.8, "refractive_index_at_589_nm_by_polarisation": {"at 60° from b": 1.72, "at 17° from c": 1.8, "at 30° from a": 1.86}, "birefringence_at_long_wavelengths": 0.118, "birefringence_at_589_nm": 0.141, "abbe_number": 31, "onset_of_direct_absorption_at_1_per_μm_eV": 3.99, "onset_above_band_gap_eV": 0.04, "onset_of_direct_absorption_at_10_per_μm_eV": 4.28, "direct_absorption_at_589_nm_per_μm": 0, "efficiency_of_an_ideal_solar_cell_0.5_μm_thick_by_direct_absorption_percent": 0.0}, "ground_state": {"method": "r²SCAN", "program": "dft", "energy_above_hull_meV_per_atom": 10, "magnetic_order": "antiferromagnetic"}, "notes_on_the_results": {"notes": ["Every transition is moved up by 2.32 eV, which makes the least direct gap 3.97 eV, as in HSE06. The band gap in HSE06 is 3.95 eV, and without phonons nothing is absorbed between the two.", "The transition across r²SCAN's least direct gap, at Γ, is weak: its Kane energy 2|p|²/m is 0.01 eV, as a mean over polarisations. No transition at that point up to 3.0 eV higher has a mean Kane energy of 1 eV.", "The polarisations' onsets lie close together: their spread, from where one reaches 1 per μm to where all do, is 0.07 eV.", "Up to 11 eV, the mean ε₂, smoothed by 0.1 eV, has 5 peaks, of which the lowest in energy and the most prominent are 1.3 at 4.4 eV, 1.4 at 5.0 eV, 1.2 at 6.4 eV and 0.63 at 8.4 eV.", "The shift exceeds the gap that it corrects, so the strength of the absorption near the edge is uncertain. Where that absorption is strong, the index is uncertain too, even at long wavelengths. In a magnet one shift for all transitions is crude, and those within an ion's own shell, which colour many such crystals, are missing. Local fields, which are strong in a molecule or a molecular ion, would lower the index most along its bonds, and can halve the birefringence.", "The remaining notes are on the crystal's structure and ground state.", "The crystal's relaxation began in space group R-3 with 13 atoms in the primitive cell, and didn't keep that symmetry.", "Without a U, the gap in r²SCAN of a compound with moments on an open d shell can be several times too narrow."]}, "run_times": {"this_property": ["HSE06 single point with band energies (13 atoms, 48 k-points, bands at 6 k-points, spin-polarised): 50 s on 16 vCPUs (AMD EPYC).", "r²SCAN single point with independent-particle optics (13 atoms, 256 k-points, 95 bands, k·p interpolation between the k-points, spin-polarised): 79 s on 16 vCPUs (AMD EPYC).", "r²SCAN single point with independent-particle optics (13 atoms, 256 k-points, 1 k-point for the optics, 24 empty bands, spin-polarised): 65 s on 16 vCPUs (AMD EPYC).", "Together these used 52 vCPU-minutes."]}}